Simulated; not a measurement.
{"formula": "GdAlO3", "space_group": "Pnma", "property": "relaxed structure and ground state", "method": {"name": "r²SCANh", "program": "dft", "in_general": "The crystal is relaxed with density functional theory in a plane-wave PAW code, using r²SCANh, a hybrid of r²SCAN with a tenth of exact exchange, with spin. DFT starts from a learned potential's guess (PET-MAD or PET-OMat) where that lies near the starting structure, and from the starting structure too where the guess goes far. A few collinear magnetic orders are tried wherever a moment survives, and the relaxation keeps the starting symmetry unless such an order lowers it. All this is at 0 K, for perfectly ordered crystals, without zero-point energy, spin–orbit coupling, a Hubbard U or long-range dispersion forces. Here r²SCAN relaxes each crystal first and searches its magnetic orders. r²SCANh then relaxes it again on a coarser k-mesh, and its energy is corrected to the usual mesh by the change that r²SCAN shows between the two. That leaves an error of about 2 meV per atom in an insulator, and up to 20 in a metal. Where both functionals give a crystal no moments and a gap of over 0.15 eV, and r²SCAN shows that the coarser mesh displaces its structure, that is corrected in the same way."}, "values": {"volume_Å3_per_atom": 10.31, "density_g_per_cm3": 7.48, "formation_energy_eV_per_atom": -3.603, "band_gap_eV": 6.6, "least_direct_gap_eV": 6.6, "magnetic_order": "antiferromagnetic", "net_spin_moment_μB_per_formula_unit": 0.0, "largest_atomic_spin_moment_μB": 6.88}, "structure": {"cell": {"a": 5.298, "b": 7.429, "c": 5.236}, "sites": [["Gd", "4c", 0.0398, 0.25, 0.4911], ["Al", "4a", 0, 0, 0], ["O", "4c", 0.4849, 0.25, 0.5739], ["O", "8d", 0.2147, 0.5393, 0.7151]], "relaxed_in": "r²SCANh", "starting_structure": "a measured one from the Crystallography Open Database", "before_relaxation": {"space_group": "Pnma", "cell": {"a": 5.305, "b": 7.449, "c": 5.254}, "sites": [["Gd", "4c", 0.0378, 0.25, 0.4919], ["Al", "4a", 0, 0, 0], ["O", "4c", 0.4861, 0.25, 0.5721], ["O", "8d", 0.215, 0.5382, 0.7153]]}}, "measured": ["Measured at 295 K: a = 5.305 Å, b = 7.449 Å and c = 5.254 Å (Acta Crystallographica C, 2004; COD 2014561). The relaxed volume is 0.7% smaller. In the measured cell, the relaxed fractional coordinates put every atom within 0.02 Å of its measured place."], "notes_on_the_results": {"notes": ["Relaxed GdAlO₃: space group Pnma, 20 atoms in the primitive cell, 10.31 Å³ per atom, 7.48 g/cm³", "Neighbours: Gd has 10 O (8 at 2.30 to 2.62 and 2 at 2.97 Å) [2 more O at 3.15 Å]. Al has 6 O (4 at 1.90 and 2 at 1.91 Å) [AlO₆ octahedron]. O1 has 2 Al at 1.90 Å (156° apart) and 4 Gd (1 at 2.30, 1 at 2.40 and 2 at 2.97 Å). O2 has 2 Al at 1.90 and 1.91 Å (156° apart) and 3 Gd (1 at 2.33, 1 at 2.50 and 1 at 2.62 Å). The shortest Gd–Al distance is 3.07 Å, Gd–Gd 3.66 Å and Al–Al 3.71 Å.", "Formation energy: −3.603 eV per atom, from ferromagnetic hcp Gd (space group P6_3/mmc), fcc Al (space group Fm-3m) and O₂ molecules.", "Magnetism: antiferromagnetic, with no net moment. Spins are opposed in all of the Gd–Gd pairs at 3.66 Å and in all at 3.74 Å. The spins form alternating (110) layers, 2.2 Å apart. The pairs that O bridges at over 140° are Gd–O–Gd at 5.06 to 5.30 Å (161 to 167°), all parallel. The moments within atomic spheres, whose radii are about 0.4 of each atom's shortest bond and so grow with it, are Gd ±6.88 μB. r²SCAN searched the magnetic orders from 13 collinear starts, and its best with opposed spins was then relaxed in r²SCANh, as were parallel spins. In r²SCANh it lies 1.6 meV per Gd below them. In r²SCAN itself, the best order with opposed spins lies 2.3 meV per Gd below parallel spins.", "r²SCAN had relaxed the crystal to 10.36 Å³ per atom.", "Band gap (r²SCANh): 6.60 eV, direct, at Γ. On this structure r²SCAN's gap is 4.85 eV, from the zone-boundary point k = (0.5, 0, 0.5) to the zone-boundary point k = (0.5, 0, 0), and its least direct gap is 4.89 eV. Here k is in the reciprocal axes of the conventional cell."]}, "run_times": {"this_calculation": ["r²SCAN single point, 10 runs (20 atoms, spin-polarised): from 28 s (3×3×3 k-mesh) to 79 s (36 k-points, light settings) on 4 vCPUs, summing to 8.4 min.", "r²SCAN single point, 13 runs (spin-polarised): from 10 s (40 atoms, 16 k-points, light settings) to 52 s (20 atoms, 200 k-points) on 16 vCPUs, summing to 4.6 min.", "r²SCAN relaxation (20 atoms, 54 k-points, spin-polarised, 8 steps): 28 s on 16 vCPUs (AMD EPYC).", "r²SCANh single point, 4 runs (20 atoms, 3×3×3 k-mesh, spin-polarised): 44 to 94 s each on 16 vCPUs (AMD EPYC), summing to 4.5 min.", "PBEsol+U single point, 2 runs (20 atoms, 18 k-points, spin-polarised): 20 to 26 s each on 4 vCPUs (Intel Xeon).", "r²SCANh relaxation, 2 runs (20 atoms, 3×3×3 k-mesh, spin-polarised, 4 steps): 2.1 to 5.4 min each on 16 vCPUs.", "r²SCAN single point with band energies, 3 runs (20 atoms, 200 k-points, spin-polarised): from 25 s (bands at 18 k-points) to 87 s (bands at 22 k-points) on 16 vCPUs, summing to 3.1 min.", "r²SCANh single point with band energies (20 atoms, 24 k-points, bands at 4 k-points, spin-polarised): 79 s on 16 vCPUs (AMD EPYC).", "Together these used 6.3 vCPU-hours."]}}